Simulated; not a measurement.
{"what": "Modifying a surface, as before an etch: added O, on a monolayer of MoS₂", "coverage": "8 O atoms in the cell, which is 5.7 per nm², or 1/2 for each (1×1) cell of the unreconstructed face", "series": "The coverage changes, through 1, 4, 8, 12 and 16 in the cell.", "method": "Plane-wave PAW DFT in our DFT code, with a smooth cutoff centred on 570 eV, a Γ-centred 3×3 mesh, a dipole correction, and Gaussian smearing of 0.02 eV, extrapolated to zero. Slabs and gases were relaxed in r²SCAN+rVV10. RPBE, rev-vdW-DF2 and HSE06 are single points on the r²SCAN+rVV10 structures and lattice, and of those only rev-vdW-DF2 has dispersion. The cell keeps the untreated lattice, so a modified layer can be strained. Energies have no zero-point, thermal or spin–orbit terms, and none is a barrier. Each slab's energy had a search for lower electronic states, spin-polarised ones included (a lighter one in HSE06). Each gas is the lowest of a few shapes, in each functional's own lowest spin, which needn't be the measured ground state.", "starting_surface": "Mo₁₆S₃₂, over 139.5 Å². The sheet has the bulk crystal's lattice, and its lowest plane of atoms is held.", "search": "Basin hopping with short anneals, on the learned potentials PET-MAD-XS and PET-MAD-S (1.6), which have no spin, tried 15,687 structures, with the added atoms on the surface, in its bonds and beneath it. From the lowest, 400 more were tried on another learned potential. The surface's own atoms could move, but none was added or lost. A structure didn't count if a molecule had come off, if two like added atoms had bonded, if one lay among the held atoms, or if it stood over 6 Å above the starting top. DFT calculated 20 of them and relaxed 6, with PET-MAD-S choosing the optimiser's steps. The lowest in this cell needn't be the real surface's form, nor one that it can reach.", "known_errors": "This surface's values haven't been checked against measurements. On elemental metals, r²SCAN+rVV10 overbound 14 measured adatoms by a mean 12% of their bonds (0.41 eV), and RPBE erred by 5%. Against nine measured enthalpies of reactions among main-group gases, the bare electronic energies were off by a mean 2% (0.16 eV) in r²SCAN+rVV10, 8% in RPBE, 5% in rev-vdW-DF2 and 2% in HSE06. Against four of tungsten's fluorides, which also lack spin–orbit coupling, r²SCAN+rVV10 overbound by a mean 7% (0.9 eV). Removal energies haven't been checked against measurements, and aren't etch rates. They can jump by several eV between coverages, with how well the hole heals. Of about 1,600 whose remaining atoms another calculation also reached, a fifth were over 10% lower with the rest in its lowest known form. RPBE's removal energies can be far below the others'. In one test each on Si, TiN and HfO₂, relaxing the slabs in RPBE at its own volume raised them by 1, 5 and 19% (up to 0.65 eV), which closed under a fifth of that difference. A second search, twice as hard and from another seed, ended over 0.05 eV a cell above or below the first in 3 of 78 plain overlayers, and in 33 of 76 rebuilt layers. Those 33 differed by a median 3% of the mean reaction energy (0.04 eV), and four by over 10%. On the same structures and one k-point, VASP differed from our DFT code by a mean 0.7% in both 173 reaction energies (0.01 eV) and 100 removal energies (0.03 eV). Lower structures can still have been missed. A rebuilt layer's shift of levels depends on the structure that its search ended in, which all the methods share. In 76 such layers a second search moved it by a mean 22% (0.24 eV) in r²SCAN+rVV10, and by up to 2 eV, with a change of sign. It moved 78 plain overlayers' shifts by a mean 4%, and seven of those by 0.05 to 0.5 eV.", "lowest_structure_in_r²SCAN+rVV10": "Back bonds broken in the cell: 10. Added atoms that lie beneath a neighbour: 2. Atoms other than H, N, O, S and halogens that lie over 1.2 Å from the starting places that they best match: 1 Mo (up to 3.7 Å; 1 lifted by over 1.5 Å, and at most 3.3). New bonds among the surface's own atoms: 2 S–S and 1 Mo–S.", "reaction_energies_eV (negative is downhill)": [{"reaction": "1/2 O₂(g) → O(surface)", "mean_from_the_starting_surface": {"r²SCAN+rVV10": -1.03, "RPBE": -0.76, "rev-vdW-DF2": -1.05, "HSE06": -0.76}, "methods_on_its_sign": "they agree", "mean_from_4_to_8_in_the_cell": {"r²SCAN+rVV10": -1.55, "RPBE": -1.28, "rev-vdW-DF2": -1.58, "HSE06": -1.22}}, {"reaction": "O(g) → O(surface)", "mean_from_the_starting_surface": {"r²SCAN+rVV10": -3.87, "RPBE": -3.65, "rev-vdW-DF2": -4.13, "HSE06": -3.47}, "methods_on_its_sign": "they agree"}, {"reaction": "H₂O(g) → O(surface) + H₂(g)", "mean_from_the_starting_surface": {"r²SCAN+rVV10": 1.45, "RPBE": 1.61, "rev-vdW-DF2": 1.37, "HSE06": 1.86}, "methods_on_its_sign": "they agree"}], "taking_off_an_atom": {"about": "The energy to take one atom of the surface into the gas, alone or with ligands from within 5 Å. PET-MAD-S ranked up to 12 unlike atoms that have enough within that reach, mostly with only their own and the nearest others, and DFT relaxed what the easiest of those left behind. That had no further search, so each value is an upper bound on its reaction's energy in this cell. A lone atom was taken from a modified site. Bonds and moves are net changes, since a like atom can drop into the hole. Only these products were tried.", "from_this_surface": [{"leaves_as": "SO₂(g)", "its_unpaired_electrons_in_r²SCAN+rVV10": 0, "energy_eV": {"r²SCAN+rVV10": 1.88, "RPBE": 0.64, "rev-vdW-DF2": 1.85, "HSE06": 1.12}, "methods_on_the_sign": "they agree", "bonds_cut": {"S–S": 2, "Mo–S": 1, "O–S": 1, "Mo–O": 1}, "net_bonds_gained_by_the_rest": {"S–S": 1, "Mo–S": 1}, "its_ligands": "It had none of its 2 ligands, and took 2 from other atoms.", "atoms_tried": 9, "largest_move_of_the_rest_Å": 1.9}], "from_the_starting_surface": [{"leaves_as": "S(g)", "its_unpaired_electrons_in_r²SCAN+rVV10": 2, "energy_eV": {"r²SCAN+rVV10": 6.11, "RPBE": 5.17, "rev-vdW-DF2": 6.06, "HSE06": 5.93}, "methods_on_the_sign": "they agree", "bonds_cut": {"Mo–S": 3}, "atoms_tried": 1, "largest_move_of_the_rest_Å": 0.07}], "gave_no_value": ["MoO₃"]}, "the_modified_layer": {"about": "All in r²SCAN+rVV10, as means over each group. For the surface's own atoms, two numbers are the values before and after the modification. Bonds are judged by distance. A back bond joins two of the starting surface's atoms, other than H and terminal groups, and counts as broken once it's 25% longer or another atom has gone into it. ICOHP (more negative for a stronger covalent bond, and not a bond energy) and the bond order ICOBI come from our DFT code's own, still provisional projection, and compare only between bonds of the same elements. Bader's charges are left out where their basins are in doubt. Löwdin's depend on the projection, and show only trends.", "added_atoms": [{"atoms": "2 O, bonded to 1 S", "height_over_those_Å": 0.35, "Bader_charge_e": -1.36, "Löwdin_charge_e": -0.72, "O–S": {"length_Å": 1.429, "ICOHP_eV": -14.57, "ICOBI": 1.2}}, {"atoms": "2 O, bonded to 1 Mo", "height_over_those_Å": 0.22, "Bader_charge_e": -0.78, "Löwdin_charge_e": -0.44, "O–Mo": {"length_Å": 1.689, "ICOHP_eV": -10.86, "ICOBI": 1.81}}, {"atoms": "1 O, bonded to 1 Mo and 1 S", "height_over_those_Å": 0.81, "Bader_charge_e": -1.24, "Löwdin_charge_e": -0.69, "O–S": {"length_Å": 1.566, "ICOHP_eV": -9.93, "ICOBI": 0.75}, "O–Mo": {"length_Å": 2.015, "ICOHP_eV": -4.21, "ICOBI": 0.61}}, {"atoms": "1 O, bonded to 2 Mo", "height_over_those_Å": 1.09, "Bader_charge_e": -0.91, "Löwdin_charge_e": -0.57, "O–Mo": {"length_Å": 1.999, "range_Å": [1.97, 2.03], "ICOHP_eV": -4.59, "ICOBI": 0.68}}, {"atoms": "1 O, bonded to 3 Mo, with at least one of those over 0.6 Å above it", "height_over_those_Å": 0.18, "Bader_charge_e": -1.14, "Löwdin_charge_e": -0.73, "O–Mo": {"length_Å": 2.093, "ICOHP_eV": -3.68, "ICOBI": 0.52}}, {"atoms": "1 O, bonded to 1 Mo and 1 S, with at least one of those over 0.6 Å above it", "height_over_those_Å": -0.42, "Bader_charge_e": -1.3, "Löwdin_charge_e": -0.77, "O–S": {"length_Å": 1.572, "ICOHP_eV": -9.73, "ICOBI": 0.73}, "O–Mo": {"length_Å": 2.056, "ICOHP_eV": -3.67, "ICOBI": 0.49}}], "lowest_and_highest_added_atom_over_the_starting_top_Å": [-0.47, 4.39], "mean_distance_to_the_nearest_like_added_atom_Å": {"O": 2.5}, "the_surface's_atoms": [{"atoms": "4 Mo, bonded to 1 O of the added atoms", "rise_Å": -0.01, "Bader_charge_e": [1.33, 1.53], "change_of_Löwdin_charge_e": 0.19, "back_bonds_an_atom": {"before": 6.0, "kept": 5.0, "broken": 1.0}, "kept_back_bonds": {"to": "S", "length_Å": [2.403, 2.403], "ICOHP_eV": [-3.46, -3.54], "ICOBI": [0.652, 0.68]}}, {"atoms": "1 lifted Mo, bonded to 5 O of the added atoms", "rise_Å": 3.28, "Bader_charge_e": [1.33, 2.65], "change_of_Löwdin_charge_e": 1.22, "back_bonds_an_atom": {"before": 6.0, "kept": 0.0, "broken": 6.0}}, {"atoms": "1 lifted S, bonded to 4 O of the added atoms", "rise_Å": 3.21, "Bader_charge_e": [-0.66, 3.98], "change_of_Löwdin_charge_e": 2.63, "back_bonds_an_atom": {"before": 3.0, "kept": 0.0, "broken": 3.0}}], "broken_back_bonds_in_the_cell": 10}, "levels_eV": {"about": "The edges are the highest filled and lowest empty levels on the mesh, from the vacuum over the top face.", "edges": {"r²SCAN+rVV10": {"before": {"whole_slab": [-6.16, -4.4]}, "after": {"whole_slab": [-7.52, -6.92]}}, "HSE06": {"before": {"whole_slab": [-6.38, -4.23]}, "after": {"whole_slab": [-7.83, -6.83]}}}, "rise_of_the_vacuum_level_over_the_held_atoms'_potential": {"r²SCAN+rVV10": 1.75, "RPBE": 1.7, "rev-vdW-DF2": 1.68, "HSE06": 1.85}}, "other_structures": {"others_that_r²SCAN+rVV10_relaxed_to_within_0.01_to_0.2_eV_a_cell": 1, "some_with_other_sites_or_bonds (which needn't be the next lowest)": [{"r²SCAN+rVV10_energy_above_this_one_eV_a_cell": 0.39, "added_atoms": "2 O bonded to 1 Mo; 2 O bonded to 1 S; 1 O bonded to 1 Mo and 1 S, with at least one of those over 0.6 Å above it; 1 O bonded to 1 S, with at least one of those over 0.6 Å above it; 1 O bonded to 2 Mo; 1 O bonded to 3 Mo, with at least one of those over 0.6 Å above it. Broken bonds of the surface's own: 10. New ones: 3."}, {"r²SCAN+rVV10_energy_above_this_one_eV_a_cell": 0.8, "added_atoms": "2 O bonded to 1 Mo and 1 S, with at least one of those over 0.6 Å above it; 1 O bonded to 1 Mo; 1 O bonded to 1 Mo and 1 S; 1 O bonded to 1 Mo, with at least one of those over 0.6 Å above it; 1 O bonded to 1 S; 1 O bonded to 1 S, with at least one of those over 0.6 Å above it; 1 O bonded to 2 Mo. Broken bonds of the surface's own: 8."}]}, "structure": {"about": "Relaxed in r²SCAN+rVV10, in Cartesian Å, and without its 0 deepest atoms.", "cell": [[12.693, 0.0, 0.0], [-6.346, 10.992, 0.0], [0.0, 0.0, 23.0]], "added": ["O -3.20 8.21 9.51", "O -1.07 7.59 8.40", "O -2.18 9.71 7.84", "O -1.71 4.82 7.45", "O -2.99 7.49 7.16", "O 0.37 6.38 6.68", "O -1.80 6.30 4.83", "O 1.81 6.24 4.65"], "others": ["S -2.43 8.38 8.33", "Mo -1.31 6.34 6.85", "S -0.08 9.27 5.15", "S 3.17 9.13 5.15", "S 4.76 6.40 5.14", "S 7.94 0.94 5.14", "S 4.74 0.95 5.13", "S 6.35 3.67 5.13", "S 3.18 3.67 5.13", "S 11.12 0.93 5.12", "S 6.35 9.17 5.12", "S 1.58 0.92 5.11", "S 7.92 6.40 5.11", "S 9.51 3.67 5.10", "S 0.01 3.75 5.08", "S -3.18 9.16 5.07", "Mo 1.59 10.12 3.59", "Mo -1.62 10.12 3.58", "Mo 3.19 7.27 3.57", "Mo 6.35 1.84 3.57", "Mo 4.76 10.08 3.57", "Mo 6.34 7.33 3.57", "Mo 4.77 4.58 3.57", "Mo 9.52 1.83 3.56", "Mo 0.00 1.85 3.56", "Mo 3.17 1.84 3.56", "Mo 7.92 4.58 3.56", "Mo 1.65 4.61 3.56", "Mo -3.16 7.27 3.56", "Mo -1.63 4.64 3.55", "Mo -4.76 10.08 3.55", "S 0.64 7.74 3.48", "S 7.93 6.41 2.01", "S 7.93 0.92 2.01", "S 6.35 3.67 2.01", "S 4.76 6.41 2.01", "S 9.52 3.67 2.01", "S -1.59 6.41 2.01", "S 0.00 9.16 2.01", "S 3.17 9.16 2.01", "S 1.59 6.41 2.01", "S -3.17 9.16 2.01", "S 6.35 9.16 2.01", "S 3.17 3.67 2.01", "S 4.76 0.92 2.01", "S 11.10 0.92 2.01", "S 0.00 3.67 2.01", "S 1.59 0.92 2.00"]}, "run_times": ["r²SCAN+rVV10 relaxation of the starting surface in our DFT code, with other functionals' single points (48 atoms): 445 s on 16 vCPUs (AMD EPYC).", "r²SCAN+rVV10 relaxations of a gas in our DFT code, with other functionals' single points, 6 runs (1 to 3 atoms): 29 to 800 s each on 8 vCPUs (AMD EPYC).", "relaxations with the treatment undone, on the learned potential PET-MAD-S (1.6): 23 s on 16 vCPUs (AMD EPYC).", "r²SCAN+rVV10 relaxations of the surfaces that products leave behind, in our DFT code, with other functionals' single points, 3 runs (47 to 53 atoms): 593 to 4,184 s each on 16 vCPUs (AMD EPYC, Intel Xeon 6975P-C).", "HSE06 single points in our DFT code, from r²SCAN+rVV10's states (47 atoms): 60 s on one H100.", "basin hopping on the learned potentials PET-MAD-XS and PET-MAD-S (1.6), 2 runs (56 atoms): 1,008 to 1,153 s each on 16 vCPUs (AMD EPYC).", "random changes to structures, with no calculation, 2 runs: 6 s each on 4 vCPUs (AMD EPYC).", "relaxations with a learned potential, and not DFT, 2 runs (56 atoms): 27 to 41 s each on one shared H100.", "r²SCAN+rVV10 relaxations of a coverage's candidates in our DFT code, with other functionals' single points (56 atoms): 2,690 s on 16 vCPUs (AMD EPYC).", "HSE06 single points in our DFT code, from r²SCAN+rVV10's states (56 atoms): 106 s on one H200."]}